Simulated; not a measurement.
{"formula": "MgIn6Ga", "space_group": "P4/mmm", "property": "optical response and colour of a metal", "method": {"name": "r²SCAN", "program": "our DFT code", "known_error": "In our tests on 21 metals, its reflectance near 633 nm missed the measured one by 4 percentage points in the median, but by 19 to 28 in copper, TiN and AuAl₂, and in an earlier test by 38 in VN."}, "notes": ["The spectrum is that of independent particles, without local fields or spin–orbit coupling. The free electrons' damping isn't calculated, but taken as 0.1 eV. The transitions between bands are smeared by 0.1 eV, and their lifetimes, which would smooth peaks and dips, are left out.", "A reflectance is a flat surface's at normal incidence, and the colour is that of its mirror reflection in daylight. They and ε are means over polarisations. The film is free-standing and has that mean ε, and the sunlight is AM1.5G. The sphere is far smaller than the wavelength, and a value for a range is a mean over photon energy.", "The lowest plasmon is taken as the first energy at which ε₁ rises through zero with an ε₂ under 2, or under 5 if that zero is sharp. The strongest peak of energy loss can lie far higher. Over 8 eV ε₁ often grazes zero, so the plasmon can be many eV wide, and another zero could have counted. Its energy hasn't been tested against measurement."], "structure": {"cell": {"a": 4.544, "c": 9.419}, "sites": [["Mg", "1a", 0, 0, 0], ["In", "1c", 0.5, 0.5, 0], ["In", "1d", 0.5, 0.5, 0.5], ["In", "4i", 0, 0.5, 0.2487], ["Ga", "1b", 0, 0, 0.5]], "relaxed_in": "r²SCAN", "starting_structure": "a calculated one from the Alexandria database"}, "values": {"unscreened_plasma_energy_of_free_electrons_eV": 8.08, "least_unscreened_plasma_energy_over_polarisations_eV": 8.0, "polarisation_of_plasmon_and_onset": "none, as they are those of the mean ε", "lowest_plasmon_eV": 11.43, "interband_onset_eV": null, "reflectance_percent": {"450 nm": 91, "550 nm": 90, "633 nm": 90, "650 nm": 90}, "permittivity_at_633_nm": {"ε1": -44, "ε2": 16}, "interband_ε2": {"0.5 eV": 269, "0.75 eV": 132, "1 eV": 88, "1.25 eV": 57, "1.5 eV": 33, "2 eV": 14, "3 eV": 4.3, "5 eV": 0.91}, "plasmonic_quality_−ε1/ε2_at_633_nm": 2.7, "colour_CIELAB": {"L*": 96, "a*": 0, "b*": 0, "C*": 0}, "sunlight_absorbed_by_an_opaque_piece_percent": 10, "daylight_through_a_10_nm_film_percent": 13, "width_of_hyperbolic_range_eV": 0.0, "absorption_of_a_small_sphere_in_water_um2_per_um3": {"400 to 700 nm": 3.3, "700 to 1350 nm": 0.86}, "mean_interband_ε2_from_800_to_2500_nm": 101}, "ground_state": {"method": "r²SCAN", "program": "our DFT code", "energy_above_hull_meV_per_atom": 65, "magnetic_order": "none"}, "repeats": [{"of": "a metal's optical spectrum", "report": ["Where the record gives no value, any figure that this repeat has for it isn't a value either.", "Optical spectrum by independent particles, in VASP with r²SCAN, on the structure that r²SCAN relaxed in our DFT code, without local fields or spin–orbit coupling. It takes from our DFT code what the highest bands add to ε₁. The free electrons' damping isn't calculated, but taken as 0.1 eV. VASP smears the transitions by 0.17 eV, against 0.1 in our DFT code, so more of the lowest ones' absorption can show at 0.5 eV. VASP's usual k-meshes left some of the spectrum's values unsettled, so they are all from a denser run.", "The free electrons' plasma energy is 8.07 eV (8.2 across c and 7.8 along c). With the other transitions, the lowest plasmon lies at 11.47 eV, where the mean ε₁ rises through zero and ε₂, with the free electrons' part, is 0.07.", "The transitions between bands give a mean ε₂ of 258 at 0.5 eV, 84 at 1 eV, 15 at 2 eV, 4.1 at 3 eV and 0.88 at 5 eV. It is already over 1 at 0.3 eV, the lowest energy that is looked at, so no onset is given. A clear window, in which it stays under 1 just above the plasmon, is looked for only where the plasmon lies under 5 eV.", "At 633 nm (1.96 eV) the mean ε is −44 + 17i, so that −ε₁/ε₂ is 2.6, and a flat surface reflects 90%, as a mean over polarisations.", "It reflects 91% at 450 nm, 90% at 550 nm and 90% at 650 nm. In daylight that is a lightness L* of 96, with a* = 0 (red is positive and green negative) and b* = 0 (yellow is positive and blue negative), for a chroma of 0.", "An opaque piece absorbs 10% of sunlight (AM1.5G), and a free film 10 nm thick, with its ε averaged over directions, would pass 13% of daylight.", "A sphere of it in water, far smaller than the wavelength, has a cross-section for absorption, in μm² for each μm³, of 3.2 from 400 to 700 nm and 0.86 from 700 to 1350 nm, as means over photon energy. It has no strong, clear peak between 0.5 and 5 eV, but rises to 61 by 5 eV. The sphere's plasmon needs ε₁ near −3.5 and a small ε₂.", "From 800 to 2500 nm the transitions between bands give a mean ε₂ of 100. Within that range their ε₂ is 258 at 0.5 eV, 133 at 0.75 eV, 84 at 1 eV, 58 at 1.25 eV and 34 at 1.5 eV.", "Between 0.3 and 8 eV, ε₁ has opposite signs for two polarisations over no range that is 0.05 eV wide, so it isn't hyperbolic.", "These values are from the mean of the spectra on several k-meshes, whose plasma energies are 7.8, 8.0 and 8.4 eV."]}], "notes_on_the_results": {"notes": ["The free electrons' plasma energy is 8.08 eV (8.1 across c and 8.0 along c). With the transitions between bands, the lowest plasmon lies at 11.43 eV, where the mean ε₁ rises through zero and ε₂, with the free electrons' part, is 0.07.", "The mean ε₂ of the transitions between bands is already over 1 at 0.3 eV, the lowest energy that is looked at, so no onset is given. A clear window, in which it stays under 1 just above the plasmon, is looked for only where the plasmon lies under 5 eV.", "At 633 nm, depending on the polarisation, it reflects 90% across c and 92% along c, a contrast of 2 points.", "The absorption of a small sphere of it in water has no strong, clear peak between 0.5 and 5 eV, but rises to 65 μm² per μm³ by 5 eV. The sphere's plasmon needs ε₁ near −3.5 and a small ε₂."]}, "run_times": {"this_property": ["Our DFT code, r²SCAN single point with independent-particle optics (8 atoms, 294 k-points, 147-point k-mesh for the optics, 109 bands, k·p interpolation between the k-points): 65 s on 4 vCPUs (AMD EPYC)."]}}